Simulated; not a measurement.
{"formula": "Ce2CrN3", "space_group": "Immm", "property": "plasma frequency and Fermi velocity", "method": {"name": "r²SCAN", "program": "The DFT code and BoltzTraP2 26.3.1", "known_error": "In our tests on 28 metals, its plasma frequencies missed the measured ones by 13% in the median and were mostly too high, most of all in the magnets Fe and FeSn, at 1.7 and 2.6 times the measured."}, "notes": ["BoltzTraP2 interpolated the bands from 996 irreducible k-points. The sums over the Fermi surface are at 300 K, without spin–orbit coupling. The plasma frequency is Drude's, unscreened. All electrons are taken to have one mean free path λ, which isn't calculated. Correlations that make electrons heavier are left out.", "These are the figures of the magnetic order that is given, and can change much with that order.", "Where Ce's 4f states lie at the Fermi level, their correlation can make the real velocity and plasma frequency far lower.", "The remaining notes are on the crystal's structure and ground state.", "r²SCAN leaves the 4f electron of trivalent Ce at the Fermi level, which can make an insulator a metal. A partly filled 4f shell has several states in r²SCAN, and a calculation can end in one that is up to 0.1 eV per atom above the lowest.", "r²SCAN can give a metal moments that are too large, or that the real one lacks, and can choose the wrong order."], "values": {"plasma_frequency_eV": 1.51, "rms_fermi_velocity_1e5_m_per_s": 1.78, "resistivity_times_mean_free_path_1e-16_ohm_m2": 39.6, "lowest_plasma_frequency_eV": 0.27, "highest_plasma_frequency_eV": 2.12, "resistivity_times_mean_free_path_along_best_axis_1e-16_ohm_m2": 21.7, "resistivity_times_mean_free_path_along_worst_axis_1e-16_ohm_m2": null}, "structure": {"cell": {"a": 3.425, "b": 3.831, "c": 12.476}, "sites": [["Ce", "4i", 0, 0, 0.354], ["Cr", "2a", 0, 0, 0], ["N", "2d", 0.5, 0, 0.5], ["N", "4i", 0, 0, 0.1662]], "relaxed_in": "r²SCAN", "starting_structure": "a calculated one from the Materials Project"}, "ground_state": {"method": "r²SCAN", "program": "dft", "energy_above_hull_meV_per_atom": 0, "magnetic_order": "antiferromagnetic"}, "notes_on_the_results": {"notes": ["The plasma frequency is 2.12 eV along a, 1.50 along b and 0.27 along c, with a root mean square of 1.51. On their own k-mesh, these sums have 0.38 states per eV and atom at the Fermi level.", "The resistivity times λ is 21.7 × 10⁻¹⁶ Ω m² along a, 34.8 along b and 1100 along c, with a harmonic mean of 39.6. A product of over 999 isn't given as a value, since it is only rough, and the k-mesh's noise can make it far too low."]}, "run_times": {"this_property": ["r²SCAN single point with band energies, 6 runs (12 atoms, 512 k-points, spin-polarised): from 56 s (bands at 144 k-points) to 96 s (bands at 498 k-points) on 16 vCPUs (AMD EPYC), summing to 8.2 min.", "BoltzTraP2, band interpolation and Boltzmann transport, 3 runs (12 atoms, 16 bands): from 6 s (144 irreducible k-points) to 10 s (996 irreducible k-points) on 4 vCPUs (AMD EPYC), summing to 22 s.", "Together these used 2.2 vCPU-hours."]}}